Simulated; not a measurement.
{"formula": "Zr8O3N2", "space_group": "C2/m", "property": "Bader charges", "method": {"name": "r²SCAN, with Bader's analysis of the density", "program": "our DFT code", "known_error": "In our tests on over 100 crystals, our DFT code's and VASP's mean charges of an element differed by 0.01 e in the median, and by about 0.3 e at most, in perchlorates, where our DFT code's match a calculation with all the electrons."}, "notes": ["Sites are numbered by element in the order of the structure's list, and are given only where an element's atoms differ by 0.05 e or more.", "A Bader charge is not an oxidation state: in a salt it's usually smaller, and in an alloy it also counts how the atoms share the space.", "Our own script averages the atoms' charges, and gives any maximum of the density on a bond between two like atoms of a non-metal or metalloid to those atoms.", "Electrons between the atoms, as in an electride, count as an atom's unless the density has a maximum there."], "values": {"mean_charges_e": {"Zr": 1.03, "O": -1.49, "N": -1.89}, "charges_of_unlike_sites_e": {"Zr1": 0.96, "Zr2": 0.75, "Zr3": 1.21}, "mean_basin_volumes_Å3": {"Zr": 17.2, "O": 11.0, "N": 11.4}}, "structure": {"cell": {"a": 10.509, "b": 6.49, "c": 5.663, "beta": 90.32}, "sites": [["Zr", "4i", 0.1308, 0, 0.3236], ["Zr", "4i", 0.3708, 0, 0.6709], ["Zr", "8j", 0.1284, 0.248, 0.8413], ["O", "2a", 0, 0, 0], ["O", "4h", 0, 0.245, 0.5], ["N", "4i", 0.2572, 0, 0.0035]], "relaxed_in": "r²SCAN", "starting_structure": "a calculated one from the Alexandria database"}, "ground_state": {"method": "r²SCAN", "program": "our DFT code", "energy_above_hull_meV_per_atom": 56, "magnetic_order": "none"}, "run_times": {"this_property": ["Our DFT code, r²SCAN single point with Bader charges (13 atoms, 480 k-points): 16 s on 16 vCPUs (AMD EPYC)."]}}